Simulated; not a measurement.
{"formula": "Rh3Zn3Sb", "space_group": "R-3m", "property": "plasma frequency and Fermi velocity", "method": {"name": "r²SCAN", "program": "The DFT code and BoltzTraP2 26.3.1", "known_error": "In our tests on 28 metals, its plasma frequencies missed the measured ones by 13% in the median and were mostly too high, most of all in the magnets Fe and FeSn, at 1.7 and 2.6 times the measured."}, "notes": ["BoltzTraP2 interpolated the bands from 580 irreducible k-points. The sums over the Fermi surface are at 300 K, without spin–orbit coupling. The plasma frequency is Drude's, unscreened. All electrons are taken to have one mean free path λ, which isn't calculated. Correlations that make electrons heavier are left out."], "values": {"plasma_frequency_eV": 3.59, "rms_fermi_velocity_1e5_m_per_s": 3.96, "resistivity_times_mean_free_path_1e-16_ohm_m2": 17.8, "lowest_plasma_frequency_eV": 3.45, "highest_plasma_frequency_eV": 3.85, "resistivity_times_mean_free_path_along_best_axis_1e-16_ohm_m2": 17.2, "resistivity_times_mean_free_path_along_worst_axis_1e-16_ohm_m2": 19.2}, "structure": {"cell": {"a": 8.561, "c": 5.2}, "sites": [["Rh", "9d", 0.5, 0, 0.5], ["Zn", "9e", 0.5, 0, 0], ["Sb", "3a", 0, 0, 0]], "relaxed_in": "r²SCAN", "starting_structure": "a calculated one from the Alexandria database"}, "ground_state": {"method": "r²SCAN", "program": "dft", "energy_above_hull_meV_per_atom": 70, "magnetic_order": "none"}, "notes_on_the_results": {"notes": ["The plasma frequency is 3.45 eV in the ab plane and 3.85 along c, with a root mean square of 3.59. On their own k-mesh, these sums have 0.49 states per eV and atom at the Fermi level.", "The resistivity times λ is 17.2 × 10⁻¹⁶ Ω m² in the ab plane and 19.2 along c, with a harmonic mean of 17.8."]}, "run_times": {"this_property": ["r²SCAN single point with band energies, 2 runs (7 atoms, 8×8×8 k-mesh): 13 s (bands at 85 k-points) and 21 s (bands at 231 k-points) on 4 vCPUs (AMD EPYC).", "r²SCAN single point with band energies, 3 runs (7 atoms, 8×8×8 k-mesh): from 10 s to 14 s (both of those: bands at 320 k-points) on 16 vCPUs (AMD EPYC), summing to 34 s.", "BoltzTraP2, band interpolation and Boltzmann transport, 3 runs (7 atoms, 4 bands): from 9 s (85 irreducible k-points) to 11 s (580 irreducible k-points) on 4 vCPUs (Intel Xeon), summing to 31 s.", "Together these used 13 vCPU-minutes."]}}